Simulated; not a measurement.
{"title": "The residual resistivity of CuAl2 (θ phase) with Si on sites of Al, 2.9 for each 100 of all its sites, which is 4% of its Al sites", "composition, at.%": {"Cu": 33.3, "Al": 63.8, "Si": 2.9}, "the perfect crystal": "CuAl2 (θ phase), I4/mcm (140)", "series": ["The residual resistivity of CuAl2 (θ phase) with Si on sites of Al", "The residual resistivity of CuAl2 (θ phase) with defects, about 3 for each 100 of all the crystal's sites", "The residual resistivity of aluminides with Si on sites of Al, about 3 for each 100 of all the crystal's sites"], "method": "The Kubo–Greenwood formula, summed by our own script on the levels and velocities of plane-wave PAW DFT in VASP 6.6.1, in r²SCAN, PBEsol and LDA, all on structures that PBEsol relaxed at 400 eV on 2×2×2 k-points. Each method has one self-consistent run on each cell, on 8 other inequivalent k-points, at 400 eV, with a Gaussian smearing of 0.1 eV and the PBE PAW datasets Al, Si and Cu. The runs have no spin, and no moments were tried. A periodic cell conducts perfectly by itself, so each one's conductivity, as a mean over directions, was summed with an added scattering rate η of 0.1 to 0.5 eV (a Lorentzian's half width), and fitted to 1/(ρ + aη) + cη. The result is the cells' mean ρ, and the extrapolation is our own. The atoms are at rest, so it leaves out phonons, as well as grain boundaries, surfaces, spin–orbit coupling and localisation beyond the cell.", "structures found by": "Three supercells of different shapes each had 70 Cu and 140 Al sites. In each, 6 random Al atoms were replaced by Si. Each cell was shaken and relaxed on the learned potential PET-MAD, and PBEsol then relaxed its atoms and its cell. The disorder is frozen in, and wasn't annealed. We didn't calculate whether the crystal would hold so much, or would hold it in this form, so a real film may instead have other defects, clusters or a second phase.", "our tests": "We compared about 680 of our results with about 3 defects for each 100 sites, in PBEsol, with the dilute limit by another method and program, which they needn't match exactly. In hosts with ample carriers, about 530 defects with no spin gave a median of 0.99 times that limit, with four fifths between 0.78 and 1.22 times, and all between 0.3 and 2.5. Another 70 weak scatterers, whose limit is under 5 µΩ·cm, gave 0.8 to 2.3 times, and 34 that were run with spin 0.2 to 1.9. In semimetals and other hosts with few carriers, 46 gave 0.1 to 3.3 times. That leaves out the cases that we call unresolved and ten whose guests lay in another place, and no larger amount was compared. The functionals share these errors, so their spread is no bound on them.", "lab check": "This method narrowly passed its lab check on crystals. r²SCAN (or PBEsol, for three with moments) was off by a factor of 1.32 on average, where our limit for passing is 1.35, against the measured residual resistivities of 21 crystals with 2 to 26% of vacancies or solutes. It gave 0.6 to 1.3 times the measured value, but 3.5 times for one nitride whose perfect crystal is unstable. It put in the right order all ten pairs that differ only in amount, and whose measured values differ by over 20%. None had interstitials or exchanged atoms, and none was of NiAl, TiN, Ru, Mo, Rh or Ir.", "doubts": ["The perfect crystal should give zero, but gives 0.77 µΩ·cm in r²SCAN, 0.72 µΩ·cm in PBEsol and 0.66 µΩ·cm in LDA, as the fit can take low transitions between a crystal's own bands for scattering. This value may be too high by about as much.", "Some of these results are doubtful; see the notes after them."], "the methods' range, as % of their mean": 16, "each element's rough share of the states at the Fermi level within the atoms' spheres, in r²SCAN, %": {"Cu": 54, "Al": 43, "Si": 3}, "the first cell": {"vectors, Å": [[-11.967, -5.984, 4.803], [-5.994, 11.975, -4.82], [-3.005, -8.987, -12.055]], "atoms, Å": [["Al", -15.93, -6.95, -7.25], ["Al", -15.9, -5.07, -9.66], ["Al", -17.02, -3.95, -7.22], ["Al", -14.04, 0.95, -12.06], ["Al", -12.95, -3.95, -9.65], ["Al", -12.96, -2.04, -12.03], ["Al", -14.02, -0.93, -9.65], ["Al", -5.03, -8.02, -9.64], ["Al", -9.96, -0.98, -12.1], ["Al", -9.93, 0.97, -14.48], ["Al", -11.01, 2.02, -12.07], ["Al", -14.01, -5.04, -7.25], ["Al", -12.92, -9.95, -4.82], ["Al", -12.95, -8.05, -7.24], ["Al", -14.02, -6.95, -4.85], ["Al", -11.02, -2.04, -9.66], ["Al", -9.94, -5.03, -9.68], ["Al", -11.05, -3.92, -7.25], ["Al", -8.04, 0.94, -12.07], ["Al", -6.97, -3.96, -9.67], ["Al", -6.98, -2.04, -12.08], ["Al", -8.03, -0.99, -9.63], ["Al", -8.15, -5.15, -7.24], ["Al", -12.93, 2.05, -9.66], ["Al", -6.9, -8.05, -7.24], ["Al", -8.02, -6.93, -4.8], ["Al", -5.04, -2.05, -9.66], ["Al", -9.93, 5.02, -12.05], ["Al", -3.99, -5.02, -9.61], ["Al", -11.01, -8.02, -4.87], ["Al", -15.94, -0.96, -7.27], ["Al", -15.92, 0.98, -9.67], ["Al", -17.01, 2.03, -7.28], ["Al", -14.02, 0.95, -7.25], ["Al", -12.92, -3.94, -4.85], ["Al", -12.96, -2.02, -7.26], ["Al", -14.0, -0.96, -4.84], ["Al", -11.03, 3.96, -9.65], ["Al", -9.93, -0.97, -7.25], ["Al", -9.93, 0.93, -9.65], ["Al", -11.03, 2.04, -7.23], ["Al", -2.02, -5.04, -7.21], ["Al", -6.95, 2.02, -9.64], ["Al", -18.93, -2.04, -7.21], ["Al", -8.07, 5.03, -9.64], ["Al", -11.01, -2.04, -4.83], ["Al", -9.95, -6.95, -2.42], ["Al", -9.94, -5.02, -4.8], ["Al", -11.03, -3.95, -2.41], ["Al", -8.03, 0.93, -7.23], ["Al", -6.96, -3.95, -4.8], ["Al", -6.85, -2.17, -7.23], ["Al", -8.02, -0.98, -4.85], ["Al", -17.02, -2.03, -4.84], ["Al", -3.92, -0.94, -7.23], ["Al", -15.92, -5.05, -4.84], ["Al", -5.04, 2.03, -7.24], ["Al", -5.03, -2.04, -4.79], ["Al", -9.93, 5.03, -7.24], ["Al", -4.0, -5.03, -4.86], ["Al", -5.03, -3.94, -2.43], ["Al", -14.0, -5.02, -2.44], ["Al", -12.94, -8.04, -2.45], ["Al", -2.08, -0.93, -4.83], ["Al", -17.12, 3.84, -4.84], ["Al", -15.92, -0.94, -2.44], ["Al", -15.9, 0.93, -4.84], ["Al", -17.0, 2.04, -2.4], ["Al", -8.04, -5.04, -2.41], ["Al", -12.92, 2.05, -4.84], ["Al", -12.94, 3.94, -7.23], ["Al", -14.02, 5.03, -4.83], ["Al", -14.01, 0.96, -2.43], ["Al", -12.94, -3.95, -0.02], ["Al", -12.93, -2.03, -2.43], ["Al", -14.02, -0.94, -0.02], ["Al", -10.99, 3.96, -4.8], ["Al", -9.94, -0.96, -2.42], ["Al", -9.92, 0.96, -4.82], ["Al", -11.0, 2.06, -2.42], ["Al", -8.03, 6.95, -7.26], ["Al", -6.94, 2.02, -4.86], ["Al", -6.95, 3.95, -7.25], ["Al", -8.02, 5.02, -4.84], ["Al", -11.03, -2.04, 0.0], ["Al", -15.94, 5.02, -2.45], ["Al", -9.94, -5.04, -0.01], ["Al", -11.03, -3.95, 2.39], ["Al", -8.04, 0.94, -2.41], ["Al", -6.94, -3.94, 0.0], ["Al", -6.94, -2.03, -2.41], ["Al", -8.03, -0.95, 0.0], ["Al", -5.04, 3.95, -4.85], ["Al", -3.94, -0.95, -2.41], ["Al", -3.98, 0.98, -4.81], ["Al", -5.13, 2.13, -2.41], ["Al", -2.05, 0.96, -2.41], ["Al", -6.96, 8.01, -4.8], ["Al", -0.96, -2.04, -2.39], ["Al", -2.03, -0.95, 0.01], ["Al", -14.02, 6.93, -2.41], ["Al", -12.91, 2.06, -0.02], ["Al", -12.93, 3.95, -2.43], ["Al", -17.02, -3.96, -12.1], ["Al", -5.03, -2.03, -0.01], ["Al", -9.85, 5.15, -2.41], ["Al", -9.94, 6.93, -4.85], ["Al", -11.06, 8.06, -2.42], ["Al", -13.99, -5.01, -12.08], ["Al", -12.92, -9.93, -9.65], ["Al", -9.92, 0.97, -0.02], ["Al", -13.99, -6.96, -9.65], ["Al", -6.94, 2.03, 0.03], ["Al", -11.04, -3.95, -12.06], ["Al", -17.0, 3.95, 0.0], ["Al", -3.94, 5.07, -2.42], ["Al", -15.94, 0.97, -0.01], ["Al", -8.03, -0.95, -14.47], ["Al", -11.01, -8.02, -9.62], ["Al", -15.95, -0.97, -12.03], ["Al", -9.96, -11.0, -9.64], ["Al", -11.03, -9.96, -7.23], ["Al", -8.04, -5.03, -12.05], ["Al", -6.93, -9.93, -9.65], ["Al", -3.95, 0.96, -0.02], ["Al", -8.02, -6.94, -9.67], ["Al", -17.0, -8.01, -9.66], ["Al", -3.97, -6.95, -12.06], ["Al", -12.93, -2.04, 2.39], ["Al", -5.06, -3.95, -12.05], ["Al", -14.02, -11.04, -7.24], ["Al", -18.82, -3.85, -9.66], ["Al", -18.94, -2.05, -12.1], ["Al", -14.05, -12.9, -4.83], ["Si", -17.0, -2.03, -9.64], ["Si", -9.96, -6.97, -7.25], ["Si", -5.02, -3.98, -7.22], ["Si", -18.95, 2.02, -4.86], ["Si", -8.04, 6.99, -2.42], ["Si", -6.94, 3.93, -2.42], ["Cu", -17.96, -5.96, -8.46], ["Cu", -6.0, -0.02, -10.85], ["Cu", -15.02, -2.99, -10.85], ["Cu", -15.0, -2.99, -8.46], ["Cu", -11.99, -0.02, -13.28], ["Cu", -11.98, 0.0, -10.86], ["Cu", -14.97, -9.0, -6.03], ["Cu", -14.99, -9.0, -3.62], ["Cu", -11.95, -6.0, -8.44], ["Cu", -11.95, -6.0, -6.05], ["Cu", -9.01, -2.99, -10.88], ["Cu", -8.97, -3.03, -8.44], ["Cu", -8.98, -8.94, -6.05], ["Cu", -14.97, 3.0, -8.46], ["Cu", -6.01, -5.96, -8.42], ["Cu", -6.02, -5.97, -6.04], ["Cu", -17.96, -0.03, -8.46], ["Cu", -17.96, 0.02, -6.03], ["Cu", -14.98, -3.0, -6.05], ["Cu", -14.97, -2.99, -3.64], ["Cu", -11.97, 0.0, -8.45], ["Cu", -11.97, 0.0, -6.04], ["Cu", -9.0, 2.97, -10.85], ["Cu", -8.99, 2.98, -8.44], ["Cu", -11.98, -5.99, -3.64], ["Cu", -11.98, -6.02, -1.23], ["Cu", -8.96, -3.02, -6.04], ["Cu", -8.99, -2.99, -3.61], ["Cu", -5.99, -0.04, -8.44], ["Cu", -5.98, -0.05, -6.03], ["Cu", -5.99, -5.99, -3.62], ["Cu", -11.98, 5.99, -6.03], ["Cu", -3.01, -3.02, -6.03], ["Cu", -2.97, -3.01, -3.63], ["Cu", -6.01, 6.02, -8.45], ["Cu", -6.0, 5.99, -6.03], ["Cu", -15.0, 2.99, -6.04], ["Cu", -14.99, 2.99, -3.64], ["Cu", -14.96, -2.99, -1.23], ["Cu", -3.03, 3.01, -3.62], ["Cu", -11.97, 0.01, -3.63], ["Cu", -11.97, 0.01, -1.22], ["Cu", -8.98, 2.98, -6.03], ["Cu", -8.94, 3.03, -3.61], ["Cu", -11.98, -6.01, 1.18], ["Cu", -11.98, -5.99, 3.6], ["Cu", -8.98, -2.99, -1.2], ["Cu", -8.98, -3.0, 1.21], ["Cu", -5.99, 0.02, -3.61], ["Cu", -5.99, 0.03, -1.21], ["Cu", -8.99, 8.97, -6.03], ["Cu", -8.98, 8.96, -3.62], ["Cu", -14.96, 2.99, -1.22], ["Cu", -17.96, -5.96, -10.86], ["Cu", -11.96, 6.0, -3.62], ["Cu", -11.96, 6.0, -1.21], ["Cu", -11.97, 0.0, 1.19], ["Cu", -14.98, -9.0, -8.45], ["Cu", -8.94, 3.03, -1.22], ["Cu", -11.98, -5.99, -10.85], ["Cu", -6.04, 5.97, -3.61], ["Cu", -9.04, -3.02, -13.3], ["Cu", -11.99, -11.99, -8.44], ["Cu", -11.98, -12.02, -6.03], ["Cu", -8.98, -8.99, -10.85], ["Cu", -8.98, -8.96, -8.43], ["Cu", -3.02, 3.01, -1.21], ["Cu", -5.98, -5.99, -10.85], ["Cu", -8.97, 3.0, -15.66], ["Cu", -8.96, 2.99, -13.26]]}, "notes_on_the_results": {"doubts": ["In PBEsol a higher range of η moves the value by over 20%."]}, "run_times": ["relaxations with the learned potential PET-MAD, and not DFT, 4 runs (210 atoms): 33 to 43 s each on 4 vCPUs (AMD EPYC, Intel Xeon).", "PBEsol relaxation, in VASP, 4 runs (210 atoms): 405 to 1,554 s each on 32 vCPUs (AMD EPYC, Intel Xeon).", "r²SCAN single point with optical matrix elements, in VASP, 6 runs (210 atoms): 1,344 to 3,435 s each on 32 vCPUs (AMD EPYC, Intel Xeon).", "PBEsol single point with optical matrix elements, in VASP, 6 runs (210 atoms): 1,292 to 2,030 s each on 32 vCPUs (AMD EPYC, Intel Xeon).", "LDA single point with optical matrix elements, in VASP, 6 runs (210 atoms): 1,170 to 2,730 s each on 32 vCPUs (AMD EPYC)."]}